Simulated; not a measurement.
{"property": "core-level binding energies and their shifts (XPS)", "surface": "hydroxylated α-Al₂O₃(0001), with 15.3 bridging OH per nm²", "species": "triazole (1,2,4-triazole), adsorbed whole. No atom of it is within bonding distance of the surface. It donates 1 hydrogen bond and accepts 2 hydrogen bonds.", "structure_from": "r²SCAN+rVV10 in our DFT code relaxed it, after a search with a learned potential. It's the lowest structure found in which the adsorbate stays whole, and its reactions, which may lead lower, weren't searched for. In that functional it lies at -0.85 eV from the clean slab and the free adsorbate.", "series": ["Core levels after adsorption of aromatic rings on hydroxylated α-Al₂O₃(0001), with 15.3 bridging OH per nm², changing the ring", "Core levels after adsorption of triazole on hydroxylated crystalline oxides, changing the oxide", "Core levels after adsorption of triazole on the metals, nitrides and oxides that meet in selective deposition, changing the surface"], "slab": "The slab was cut from the bulk crystal, with 4 Al–O₃–Al layers, of which the lowest is held. Each outer Al was replaced by three H. Its back is bare and relaxed. Here its cell has 49 Al, 84 O, 24 H, 2 C and 3 N in all, on 1.37 nm², which makes 0.73 of the added species per nm².", "definition": "A binding energy is the energy that takes one electron out of that atom's core shell, with the other electrons relaxed and the nuclei held, as in the main line of an X-ray photoelectron spectrum (XPS). It counts from the clean face's vacuum level, with the substrate's own lines held where they are on the clean face, as spectra are aligned in practice. A measured spectrum counts from the sample's Fermi level, and so lies several eV lower, so it's the distances between the lines here, the substrate's included, that compare with one. A shift is this line less the other, so that a positive one is a higher binding energy. Its initial-state part is the change in the depth of the shell's Kohn–Sham level without a hole, and its final-state part is the rest, which is negative where the hole is better screened. Satellites, multiplets and vibrations are left out.", "method": "Plane-wave PAW DFT in VASP 6.6.1, in r²SCAN, HSE06 and PBEsol, all on that one structure, with a cutoff of 450 eV, real-space projectors, Gaussian smearing of 0.05 eV, the Γ point, and the Coulomb kernel cut off across the vacuum. The PAW files are Al_GW, O, H, C and N_GW. Each energy is the difference of two self-consistent total energies, with and without the hole (ΔSCF). The hole is spherical and has no spin, and the rest of the core is frozen. The runs have no spin. The electron leaves the slab. Our own classical correction turns the thin slab, with a hole in every cell, into a thick solid with one hole. It treats the hole as a charge in a layered dielectric (after Komsa and Pasquarello, Phys. Rev. Lett. 110, 095505, 2013), whose permittivity is the slab's own answer to a field in r²SCAN. With a hole the bands' fillings are held, with few or no empty bands, so VASP's warnings of too few bands and of their order are expected. The energy is minimised until a step gains under 3 meV, or for at most 16 steps (twice, if those still gain over 30), in PBEsol from the ground state's orbitals, and then in each other functional from the last one's. That aims at the state which grows out of the ground state, though where the hole pulls an empty level down, electrons can drift into it. Charges are Bader's, from critic2, and count the hole's own. They're only a rough guide to a shift, since a hole makes its atom's basin swell, and the border between two atoms of one element moves easily. So a species' gain of Bader electrons overstates what the hole draws from the slab, most of all where its atom is bonded to the surface. A bond here is a distance within about 0.4 Å of the sum of two covalent radii.", "scale": "The calculation gives only differences, so each functional is made to match one measured line of each element, which no shift depends on: N 1s at 405.52 eV in NH3 gas (as given by Jana and Herbert, 2023); C 1s at 290.84 eV in CH4 gas (as given by Wang and Chong, 2025); Al 2p3/2 at 72.7 eV from the Fermi level in aluminium (as given by Preobrajenski et al., 2021), with HSE06 made to match r²SCAN on AlCl3 gas instead; O 1s at 539.9 eV in H2O gas (as given by Ozaki et al., 2016). ", "known_errors": "Our lab check was on OH, water and small molecules on oxides, half of them on TiO₂. r²SCAN missed 14 measured shifts between two lines of one element in one sample by 0.30 eV on average, or 11% of their mean size (HSE06 by 0.31 eV and PBEsol by 0.29 eV), and by 1.1 at most, and had the right sign in 14 of the 14 of 0.2 eV or more. It missed 4 distances between lines of unlike elements by 0.34 eV on average, or 0.16% (HSE06 by 0.26 eV and PBEsol by 0.53 eV), and by 0.5 at most. That met our own marks. The scale of Al is set in a metallic crystal, and carries over to other materials less well. On such scales r²SCAN's binding energies of gases were off from measurements by -0.1 to +0.1 eV for Sn, -1.2 to -0.3 eV for Ti, -1.1 to -0.3 eV for Cr, +0.3 to +0.4 eV for Fe and +0.2 to +0.9 eV for Co (at most 0.3%), and no other element was tested. A distance between such a line and another element's has that error too, and shifts between like compounds should be surer. On the molecules by which we chose the PAW files, r²SCAN's shifts differed on average from those of all-electron PySCF, whose whole core relaxes, by 0.04 eV for N (1%; 8 molecules; 0.02 eV in the final-state part alone), 0.05 eV for C (1%; 10 molecules; 0.03 eV in the final-state part alone), 0.15 eV for Al (6%; 6 molecules; 0.09 eV in the final-state part alone) and 0.03 eV for O (2%; 8 molecules; 0.05 eV in the final-state part alone). In tests on a few insulators and semiconductors, a line moved by 0.03 eV on average and 0.16 at most with the holes twice as far apart, at the same coverage (21 holes, in PBEsol); by 0.03 eV on average and 0.10 at most with a thicker slab (9 holes, in PBEsol); by 0.01 eV on average and 0.08 at most with a finer k-mesh (15 holes, in PBEsol); by 0.03 eV on average and 0.13 at most with a cutoff of 600 eV and exact projectors (9 holes, in r²SCAN). Between our thin slabs of one compound, the distance of the substrate's own lines from each other varies by up to about 0.4 eV (0.7 in SrTiO₃). No shift of a surface species from a free molecule was checked against measurements, and such a one also has the error of the face's vacuum level. The lines are for this coverage, and include the field of the species in the other cells. In three PBEsol tests outside metals, a quarter of the coverage moved a line by 0.14 to 0.37 eV, or 14 to 27% of the species' change to the vacuum level. A line also depends on its structure: bonds 0.02 Å shorter moved one molecule's Hf 4f by 0.22 eV.", "substrate": {"about": "Its own lines are of a hole on one atom near the clean slab's middle, which is only 4 Å under its outermost atoms, moved by their initial-state shifts to the mean of that element's atoms there.", "binding_energy_eV": {"Al 2p3/2": {"r²SCAN": 77.52, "HSE06": 77.42, "PBEsol": 77.28}, "O 1s": {"r²SCAN": 534.24, "HSE06": 534.16, "PBEsol": 534.34}}, "standard_deviation_of_those_atoms'_levels_in_r²SCAN_eV": {"Al": 0.13, "O": 0.04}, "electronic_permittivity_in_the_slab's_middle_in_r²SCAN": 3.1, "change_of_the_vacuum_level_from_the_clean_face's_in_r²SCAN_eV": 0.57}, "lines": [{"line": "N 1s", "atom": "N1", "which_is": "N in triazole (which has no bond to the surface), bonded to H, C and N", "atoms_like_it_with_itself": 1, "bond_lengths_ang": {"H": [1.05], "C": [1.34], "N": [1.35]}, "hydrogen_bonds": ["donated to O, 1.62 Å from the H"], "height_over_the_clean_face's_outermost_heavy_atom_ang": 2.5, "binding_energy_eV": {"r²SCAN": 405.46, "HSE06": 405.5, "PBEsol": 405.49}, "shifts": [{"from": "free triazole's N bonded to H, C and N", "eV": {"r²SCAN": -2.18, "HSE06": -2.18, "PBEsol": -2.21}, "initial-state_part_in_r²SCAN_eV": -1.05, "final-state_part_in_r²SCAN_eV": -1.13}], "in_r²SCAN": {"bader_charge_without_and_with_the_hole_e": [-0.93, -0.96], "species'_gain_of_bader_electrons_with_the_hole": 0.1, "correction_for_the_hole's_images_already_included_eV": 2.66}}, {"line": "C 1s", "atom": "C2", "which_is": "C in triazole (which has no bond to the surface), bonded to H and 2 N", "atoms_like_it_with_itself": 1, "bond_lengths_ang": {"H": [1.08], "N": [1.33, 1.35]}, "height_over_the_clean_face's_outermost_heavy_atom_ang": 3.9, "binding_energy_eV": {"r²SCAN": 290.84, "HSE06": 290.93, "PBEsol": 290.84}, "shifts": [{"from": "free triazole's C bonded to H and 2 N (the one at 292.12 eV in r²SCAN, 1.32 and 1.36 Å from its heavy neighbours)", "eV": {"r²SCAN": -1.28, "HSE06": -1.28, "PBEsol": -1.31}, "initial-state_part_in_r²SCAN_eV": -0.35, "final-state_part_in_r²SCAN_eV": -0.93}], "in_r²SCAN": {"bader_charge_without_and_with_the_hole_e": [1.07, -0.22], "species'_gain_of_bader_electrons_with_the_hole": 0.08, "correction_for_the_hole's_images_already_included_eV": 2.73}}, {"line": "C 1s", "atom": "C3", "which_is": "C in triazole (which has no bond to the surface), bonded to H and 2 N", "atoms_like_it_with_itself": 1, "bond_lengths_ang": {"H": [1.08], "N": [1.33, 1.34]}, "height_over_the_clean_face's_outermost_heavy_atom_ang": 3.7, "binding_energy_eV": {"r²SCAN": 291.27, "HSE06": 291.37, "PBEsol": 291.25}, "shifts": [{"from": "free triazole's C bonded to H and 2 N (the one at 292.76 eV in r²SCAN, 1.32 and 1.34 Å from its heavy neighbours)", "eV": {"r²SCAN": -1.49, "HSE06": -1.49, "PBEsol": -1.52}, "initial-state_part_in_r²SCAN_eV": -0.58, "final-state_part_in_r²SCAN_eV": -0.91}], "in_r²SCAN": {"bader_charge_without_and_with_the_hole_e": [1.08, -0.2], "species'_gain_of_bader_electrons_with_the_hole": 0.08, "correction_for_the_hole's_images_already_included_eV": 2.71}}, {"line": "N 1s", "atom": "N4", "which_is": "N in triazole (which has no bond to the surface), bonded to C and N", "atoms_like_it_with_itself": 1, "bond_lengths_ang": {"C": [1.33], "N": [1.35]}, "hydrogen_bonds": ["accepted from O, 2.12 Å from the H", "accepted from O, 2.05 Å from the H"], "height_over_the_clean_face's_outermost_heavy_atom_ang": 2.6, "binding_energy_eV": {"r²SCAN": 404.41, "HSE06": 404.46, "PBEsol": 404.51}, "shifts": [{"from": "free triazole's N bonded to C and N", "eV": {"r²SCAN": -1.39, "HSE06": -1.41, "PBEsol": -1.4}, "initial-state_part_in_r²SCAN_eV": -0.35, "final-state_part_in_r²SCAN_eV": -1.04}], "in_r²SCAN": {"bader_charge_without_and_with_the_hole_e": [-0.77, -0.76], "species'_gain_of_bader_electrons_with_the_hole": 0.09, "correction_for_the_hole's_images_already_included_eV": 2.69}}, {"line": "N 1s", "atom": "N5", "which_is": "N in triazole (which has no bond to the surface), bonded to 2 C", "atoms_like_it_with_itself": 1, "bond_lengths_ang": {"C": [1.33, 1.35]}, "height_over_the_clean_face's_outermost_heavy_atom_ang": 4.6, "binding_energy_eV": {"r²SCAN": 403.64, "HSE06": 403.7, "PBEsol": 403.71}, "shifts": [{"from": "free triazole's N bonded to 2 C", "eV": {"r²SCAN": -1.37, "HSE06": -1.35, "PBEsol": -1.4}, "initial-state_part_in_r²SCAN_eV": -0.5, "final-state_part_in_r²SCAN_eV": -0.87}], "in_r²SCAN": {"bader_charge_without_and_with_the_hole_e": [-1.25, -1.11], "species'_gain_of_bader_electrons_with_the_hole": 0.07, "correction_for_the_hole's_images_already_included_eV": 2.75}}], "agreement_of_the_functionals": {"shifts_whose_sign_they_agree_on": 5, "shifts_whose_sign_they_disagree_on": 0, "their_mean_span": "0.04 eV, or 2% of the shifts' mean size"}, "structure": {"about": "In Å, with z along the outward normal. The atoms with lines are numbered, and the rest of the species and the slab's nearest atoms follow.", "cell_ang": [[12.576, 0.0, 0.0], [-6.288, 10.891, 0.0], [0.0, 0.0, 22.0]], "atoms": ["N1 0.00 0.00 0.00", "C2 -1.41 0.68 1.39", "C3 0.28 -0.52 1.20", "N4 -1.10 0.78 0.10", "N5 -0.59 -0.11 2.11", "H -2.26 1.20 1.81", "H 1.12 -1.18 1.37", "H 0.42 -0.08 -0.96", "O 0.71 0.13 -2.54", "H -1.84 0.08 -1.68", "H 1.45 0.77 -2.56", "H -0.92 1.95 -1.65", "O -1.89 -0.29 -2.57", "H 0.37 -2.84 -1.74", "Al 1.08 -1.41 -3.46", "O -0.04 -2.52 -2.54", "H 2.85 -1.68 -1.70", "O -0.97 2.14 -2.59", "Al -0.73 0.66 -3.76", "O 2.62 -1.88 -2.61", "H 1.87 3.02 -1.68", "O 1.71 2.79 -2.60", "O 3.54 0.58 -2.56"]}, "run_times": ["the ground state of a slab in VASP, in PBEsol and then r²SCAN and then HSE06, with its answer to a field (162 atoms): 1,317 s on 16 vCPUs (Intel Xeon).", "a core hole of a slab in VASP, in PBEsol and then r²SCAN and then HSE06, 5 runs (162 atoms): 715 to 1,334 s each on 16 vCPUs (AMD EPYC, Intel Xeon)."]}